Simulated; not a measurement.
{"series": "dissociative adsorption, as the site's atoms change (reaction: GeCl₄(g) → GeCl₃* + Cl*; crystal: Si; face: (001)-2×1; cover of the other sites: H; site: neighbouring atoms of two dimers in one row)", "what_changes": "the site's atoms", "about": "These values are gathered from the members' own records, and the series may have further members that aren't given here. A pair of members is compared in the methods that have both. The methods disagree on it if two put it in opposite orders, each by more than any stated margin, and it's otherwise too close to tell if one is within that margin. Signs are counted likewise. A percentage is null where the mean size is within the margin. Agreement between methods doesn't show that they're right.", "quantities": [{"quantity": "the barrier from the lowest earlier minimum on the surface to the saddle, in eV", "methods_and_checks": ["Plane-wave PAW DFT on slabs in the DFT code, with no zero-point terms. A learned potential proposed the structures, r²SCAN+rVV10 converged them, and any other method is a single point on those. This sort of step missed our check against measurements. Against 3 measured activation energies of hydrides' and HCl's sticking on Si(001) and Ge(001), with zero-point terms added and the lowest of our mechanisms for each, r²SCAN+rVV10 was off by 0.33 eV on average (98% of their mean size), and too low in each. On the same structures the error was 0.26 eV (77%) in HSE06-D3(BJ), 0.21 eV (62%) in rev-vdW-DF2, 0.19 eV (57%) in RPBE. An apparent activation energy of sticking is only a rough measure of the saddle's energy from the gas. RPBE has no dispersion term, so can put a state that dispersion binds, as it does a large adsorbed molecule, far too high. The methods' agreement is therefore also counted without it."], "members": [{"member": "at neighbouring atoms of two dimers in one row (bare Ge and bare Ge)", "note": "Its own record lists a doubt.", "r²SCAN+rVV10": 0.18, "HSE06-D3(BJ)": 0.23, "rev-vdW-DF2": 0.07, "RPBE": 0.39}, {"member": "at neighbouring atoms of two dimers in one row (bare Si and bare Ge)", "note": "Its own record lists a doubt. Its reaction energy is for the product in which GeCl₃ goes to the Ge atom and Cl to the Si atom, and its other values are for a path on which GeCl₃ goes to the Si atom and Cl to the Ge atom.", "r²SCAN+rVV10": 0.19, "HSE06-D3(BJ)": 0.23, "rev-vdW-DF2": 0.1, "RPBE": 0.42}, {"member": "at neighbouring atoms of two dimers in one row (bare Si and bare Si)", "note": "Its own record lists a doubt.", "r²SCAN+rVV10": 0.17, "HSE06-D3(BJ)": 0.2, "rev-vdW-DF2": 0.06, "RPBE": 0.43}], "agreement": {"margin": 0.03, "all methods but RPBE": {"on_each_member's_sign": {"agree": 3, "disagree": 0}, "on_each_pair's_order": {"agree": 0, "disagree": 0, "too_close_to_tell": 3}}, "all methods": {"on_each_member's_sign": {"agree": 3, "disagree": 0}, "on_each_pair's_order": {"agree": 0, "disagree": 0, "too_close_to_tell": 3}}, "HSE06-D3(BJ) against r²SCAN+rVV10": {"on_each_member's_sign": {"agree": 3, "disagree": 0}, "on_each_pair's_order": {"agree": 0, "disagree": 0, "too_close_to_tell": 3}, "mean_difference": 0.04, "mean_absolute_difference_as_percent_of_the_mean_size": 22.2, "mean_absolute_difference_in_changes_between_members_as_percent_of_their_mean_size": null}, "rev-vdW-DF2 against r²SCAN+rVV10": {"on_each_member's_sign": {"agree": 3, "disagree": 0}, "on_each_pair's_order": {"agree": 0, "disagree": 0, "too_close_to_tell": 3}, "mean_difference": -0.103, "mean_absolute_difference_as_percent_of_the_mean_size": 57.4, "mean_absolute_difference_in_changes_between_members_as_percent_of_their_mean_size": null}, "RPBE against r²SCAN+rVV10": {"on_each_member's_sign": {"agree": 3, "disagree": 0}, "on_each_pair's_order": {"agree": 0, "disagree": 0, "too_close_to_tell": 3}, "mean_difference": 0.233, "mean_absolute_difference_as_percent_of_the_mean_size": 129.6, "mean_absolute_difference_in_changes_between_members_as_percent_of_their_mean_size": null}}}, {"quantity": "the largest rise on the whole way from the reactants to the products, any desorption included, in eV", "methods_and_checks": ["Plane-wave PAW DFT on slabs in the DFT code, with no zero-point terms. A learned potential proposed the structures, r²SCAN+rVV10 converged them, and any other method is a single point on those. This sort of step missed our check against measurements. Against 3 measured activation energies of hydrides' and HCl's sticking on Si(001) and Ge(001), with zero-point terms added and the lowest of our mechanisms for each, r²SCAN+rVV10 was off by 0.33 eV on average (98% of their mean size), and too low in each. On the same structures the error was 0.26 eV (77%) in HSE06-D3(BJ), 0.21 eV (62%) in rev-vdW-DF2, 0.19 eV (57%) in RPBE. An apparent activation energy of sticking is only a rough measure of the saddle's energy from the gas. RPBE has no dispersion term, so can put a state that dispersion binds, as it does a large adsorbed molecule, far too high. The methods' agreement is therefore also counted without it."], "members": [{"member": "at neighbouring atoms of two dimers in one row (bare Ge and bare Ge)", "note": "Its own record lists a doubt.", "r²SCAN+rVV10": 0.18, "HSE06-D3(BJ)": 0.23, "rev-vdW-DF2": 0.07, "RPBE": 0.61}, {"member": "at neighbouring atoms of two dimers in one row (bare Si and bare Ge)", "note": "Its own record lists a doubt. Its reaction energy is for the product in which GeCl₃ goes to the Ge atom and Cl to the Si atom, and its other values are for a path on which GeCl₃ goes to the Si atom and Cl to the Ge atom.", "r²SCAN+rVV10": 0.19, "HSE06-D3(BJ)": 0.23, "rev-vdW-DF2": 0.1, "RPBE": 0.64}, {"member": "at neighbouring atoms of two dimers in one row (bare Si and bare Si)", "note": "Its own record lists a doubt.", "r²SCAN+rVV10": 0.17, "HSE06-D3(BJ)": 0.2, "rev-vdW-DF2": 0.06, "RPBE": 0.65}], "agreement": {"margin": 0.03, "all methods but RPBE": {"on_each_member's_sign": {"agree": 3, "disagree": 0}, "on_each_pair's_order": {"agree": 0, "disagree": 0, "too_close_to_tell": 3}}, "all methods": {"on_each_member's_sign": {"agree": 3, "disagree": 0}, "on_each_pair's_order": {"agree": 0, "disagree": 0, "too_close_to_tell": 3}}, "HSE06-D3(BJ) against r²SCAN+rVV10": {"on_each_member's_sign": {"agree": 3, "disagree": 0}, "on_each_pair's_order": {"agree": 0, "disagree": 0, "too_close_to_tell": 3}, "mean_difference": 0.04, "mean_absolute_difference_as_percent_of_the_mean_size": 22.2, "mean_absolute_difference_in_changes_between_members_as_percent_of_their_mean_size": null}, "rev-vdW-DF2 against r²SCAN+rVV10": {"on_each_member's_sign": {"agree": 3, "disagree": 0}, "on_each_pair's_order": {"agree": 0, "disagree": 0, "too_close_to_tell": 3}, "mean_difference": -0.103, "mean_absolute_difference_as_percent_of_the_mean_size": 57.4, "mean_absolute_difference_in_changes_between_members_as_percent_of_their_mean_size": null}, "RPBE against r²SCAN+rVV10": {"on_each_member's_sign": {"agree": 3, "disagree": 0}, "on_each_pair's_order": {"agree": 0, "disagree": 0, "too_close_to_tell": 3}, "mean_difference": 0.453, "mean_absolute_difference_as_percent_of_the_mean_size": 251.9, "mean_absolute_difference_in_changes_between_members_as_percent_of_their_mean_size": null}}}, {"quantity": "the saddle's energy from the gas, in eV", "methods_and_checks": ["Plane-wave PAW DFT on slabs in the DFT code, with no zero-point terms. A learned potential proposed the structures, r²SCAN+rVV10 converged them, and any other method is a single point on those. This sort of step missed our check against measurements. Against 3 measured activation energies of hydrides' and HCl's sticking on Si(001) and Ge(001), with zero-point terms added and the lowest of our mechanisms for each, r²SCAN+rVV10 was off by 0.33 eV on average (98% of their mean size), and too low in each. On the same structures the error was 0.26 eV (77%) in HSE06-D3(BJ), 0.21 eV (62%) in rev-vdW-DF2, 0.19 eV (57%) in RPBE. An apparent activation energy of sticking is only a rough measure of the saddle's energy from the gas. RPBE has no dispersion term, so can put a state that dispersion binds, as it does a large adsorbed molecule, far too high. The methods' agreement is therefore also counted without it."], "members": [{"member": "at neighbouring atoms of two dimers in one row (bare Ge and bare Ge)", "note": "Its own record lists a doubt.", "r²SCAN+rVV10": -0.19, "HSE06-D3(BJ)": -0.29, "rev-vdW-DF2": -0.31, "RPBE": 0.61}, {"member": "at neighbouring atoms of two dimers in one row (bare Si and bare Ge)", "note": "Its own record lists a doubt. Its reaction energy is for the product in which GeCl₃ goes to the Ge atom and Cl to the Si atom, and its other values are for a path on which GeCl₃ goes to the Si atom and Cl to the Ge atom.", "r²SCAN+rVV10": -0.19, "HSE06-D3(BJ)": -0.32, "rev-vdW-DF2": -0.31, "RPBE": 0.64}, {"member": "at neighbouring atoms of two dimers in one row (bare Si and bare Si)", "note": "Its own record lists a doubt.", "r²SCAN+rVV10": -0.2, "HSE06-D3(BJ)": -0.33, "rev-vdW-DF2": -0.33, "RPBE": 0.65}], "agreement": {"margin": 0.03, "all methods but RPBE": {"on_each_member's_sign": {"agree": 3, "disagree": 0}, "on_each_pair's_order": {"agree": 0, "disagree": 0, "too_close_to_tell": 3}}, "all methods": {"on_each_member's_sign": {"agree": 0, "disagree": 3}, "on_each_pair's_order": {"agree": 0, "disagree": 1, "too_close_to_tell": 2}}, "HSE06-D3(BJ) against r²SCAN+rVV10": {"on_each_member's_sign": {"agree": 3, "disagree": 0}, "on_each_pair's_order": {"agree": 0, "disagree": 0, "too_close_to_tell": 3}, "mean_difference": -0.12, "mean_absolute_difference_as_percent_of_the_mean_size": 62.1, "mean_absolute_difference_in_changes_between_members_as_percent_of_their_mean_size": null}, "rev-vdW-DF2 against r²SCAN+rVV10": {"on_each_member's_sign": {"agree": 3, "disagree": 0}, "on_each_pair's_order": {"agree": 0, "disagree": 0, "too_close_to_tell": 3}, "mean_difference": -0.123, "mean_absolute_difference_as_percent_of_the_mean_size": 63.8, "mean_absolute_difference_in_changes_between_members_as_percent_of_their_mean_size": null}, "RPBE against r²SCAN+rVV10": {"on_each_member's_sign": {"agree": 0, "disagree": 3}, "on_each_pair's_order": {"agree": 0, "disagree": 0, "too_close_to_tell": 3}, "mean_difference": 0.827, "mean_absolute_difference_as_percent_of_the_mean_size": 427.6, "mean_absolute_difference_in_changes_between_members_as_percent_of_their_mean_size": null}}}, {"quantity": "the adsorption energy, in eV", "methods_and_checks": ["Plane-wave PAW DFT on slabs in the DFT code, with no zero-point terms. A learned potential proposed the structures, r²SCAN+rVV10 converged them, and any other method is a single point on those. This sort of step missed our check against measurements. Against 3 measured activation energies of hydrides' and HCl's sticking on Si(001) and Ge(001), with zero-point terms added and the lowest of our mechanisms for each, r²SCAN+rVV10 was off by 0.33 eV on average (98% of their mean size), and too low in each. On the same structures the error was 0.26 eV (77%) in HSE06-D3(BJ), 0.21 eV (62%) in rev-vdW-DF2, 0.19 eV (57%) in RPBE. An apparent activation energy of sticking is only a rough measure of the saddle's energy from the gas. RPBE has no dispersion term, so can put a state that dispersion binds, as it does a large adsorbed molecule, far too high. The methods' agreement is therefore also counted without it."], "members": [{"member": "at neighbouring atoms of two dimers in one row (bare Ge and bare Ge)", "note": "Its own record lists a doubt.", "r²SCAN+rVV10": -0.37, "HSE06-D3(BJ)": -0.52, "rev-vdW-DF2": -0.38, "RPBE": 0.22}, {"member": "at neighbouring atoms of two dimers in one row (bare Si and bare Ge)", "note": "Its own record lists a doubt. Its reaction energy is for the product in which GeCl₃ goes to the Ge atom and Cl to the Si atom, and its other values are for a path on which GeCl₃ goes to the Si atom and Cl to the Ge atom.", "r²SCAN+rVV10": -0.38, "HSE06-D3(BJ)": -0.55, "rev-vdW-DF2": -0.41, "RPBE": 0.22}, {"member": "at neighbouring atoms of two dimers in one row (bare Si and bare Si)", "note": "Its own record lists a doubt.", "r²SCAN+rVV10": -0.37, "HSE06-D3(BJ)": -0.53, "rev-vdW-DF2": -0.38, "RPBE": 0.22}], "agreement": {"margin": 0.03, "all methods but RPBE": {"on_each_member's_sign": {"agree": 3, "disagree": 0}, "on_each_pair's_order": {"agree": 0, "disagree": 0, "too_close_to_tell": 3}}, "all methods": {"on_each_member's_sign": {"agree": 0, "disagree": 3}, "on_each_pair's_order": {"agree": 0, "disagree": 0, "too_close_to_tell": 3}}, "HSE06-D3(BJ) against r²SCAN+rVV10": {"on_each_member's_sign": {"agree": 3, "disagree": 0}, "on_each_pair's_order": {"agree": 0, "disagree": 0, "too_close_to_tell": 3}, "mean_difference": -0.16, "mean_absolute_difference_as_percent_of_the_mean_size": 42.9, "mean_absolute_difference_in_changes_between_members_as_percent_of_their_mean_size": null}, "rev-vdW-DF2 against r²SCAN+rVV10": {"on_each_member's_sign": {"agree": 3, "disagree": 0}, "on_each_pair's_order": {"agree": 0, "disagree": 0, "too_close_to_tell": 3}, "mean_difference": -0.0167, "mean_absolute_difference_as_percent_of_the_mean_size": 4.5, "mean_absolute_difference_in_changes_between_members_as_percent_of_their_mean_size": null}, "RPBE against r²SCAN+rVV10": {"on_each_member's_sign": {"agree": 0, "disagree": 3}, "on_each_pair's_order": {"agree": 0, "disagree": 0, "too_close_to_tell": 3}, "mean_difference": 0.593, "mean_absolute_difference_as_percent_of_the_mean_size": 158.9, "mean_absolute_difference_in_changes_between_members_as_percent_of_their_mean_size": null}}}, {"quantity": "the reaction energy, in eV", "methods_and_checks": ["Plane-wave PAW DFT on slabs in the DFT code, with no zero-point terms. A learned potential proposed the structures, r²SCAN+rVV10 converged them, and any other method is a single point on those. This sort of step missed our check against measurements. Against 3 measured activation energies of hydrides' and HCl's sticking on Si(001) and Ge(001), with zero-point terms added and the lowest of our mechanisms for each, r²SCAN+rVV10 was off by 0.33 eV on average (98% of their mean size), and too low in each. On the same structures the error was 0.26 eV (77%) in HSE06-D3(BJ), 0.21 eV (62%) in rev-vdW-DF2, 0.19 eV (57%) in RPBE. An apparent activation energy of sticking is only a rough measure of the saddle's energy from the gas. RPBE has no dispersion term, so can put a state that dispersion binds, as it does a large adsorbed molecule, far too high. The methods' agreement is therefore also counted without it."], "members": [{"member": "at neighbouring atoms of two dimers in one row (bare Ge and bare Ge)", "note": "Its own record lists a doubt.", "r²SCAN+rVV10": -2.67, "HSE06-D3(BJ)": -2.95, "rev-vdW-DF2": -2.63, "RPBE": -1.7}, {"member": "at neighbouring atoms of two dimers in one row (bare Si and bare Ge)", "note": "Its own record lists a doubt. Its reaction energy is for the product in which GeCl₃ goes to the Ge atom and Cl to the Si atom, and its other values are for a path on which GeCl₃ goes to the Si atom and Cl to the Ge atom.", "r²SCAN+rVV10": -3.17, "HSE06-D3(BJ)": -3.42, "rev-vdW-DF2": -3.16, "RPBE": -2.2}, {"member": "at neighbouring atoms of two dimers in one row (bare Si and bare Si)", "note": "Its own record lists a doubt.", "r²SCAN+rVV10": -3.29, "HSE06-D3(BJ)": -3.54, "rev-vdW-DF2": -3.33, "RPBE": -2.43}], "agreement": {"margin": 0.03, "all methods but RPBE": {"on_each_member's_sign": {"agree": 3, "disagree": 0}, "on_each_pair's_order": {"agree": 3, "disagree": 0}}, "all methods": {"on_each_member's_sign": {"agree": 3, "disagree": 0}, "on_each_pair's_order": {"agree": 3, "disagree": 0}}, "HSE06-D3(BJ) against r²SCAN+rVV10": {"on_each_member's_sign": {"agree": 3, "disagree": 0}, "on_each_pair's_order": {"agree": 3, "disagree": 0}, "mean_difference": -0.26, "mean_absolute_difference_as_percent_of_the_mean_size": 8.5, "mean_absolute_difference_in_changes_between_members_as_percent_of_their_mean_size": 4.8}, "rev-vdW-DF2 against r²SCAN+rVV10": {"on_each_member's_sign": {"agree": 3, "disagree": 0}, "on_each_pair's_order": {"agree": 3, "disagree": 0}, "mean_difference": 0.00333, "mean_absolute_difference_as_percent_of_the_mean_size": 1.0, "mean_absolute_difference_in_changes_between_members_as_percent_of_their_mean_size": 12.9}, "RPBE against r²SCAN+rVV10": {"on_each_member's_sign": {"agree": 3, "disagree": 0}, "on_each_pair's_order": {"agree": 3, "disagree": 0}, "mean_difference": 0.933, "mean_absolute_difference_as_percent_of_the_mean_size": 30.7, "mean_absolute_difference_in_changes_between_members_as_percent_of_their_mean_size": 17.7}}}]}